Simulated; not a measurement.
{"formula": "CaScSi3O8(OH)", "space_group": "P-1", "property": "relaxed structure and formation energy", "method": {"name": "r²SCAN", "program": "dft", "known_error": "On oxides and halides in our tests, it missed measured formation enthalpies by 0.07 eV per atom and volumes by 1% on average. Its competing phases and elements may have used one too. Put on one zero, their energies agreed within 0.13 meV per atom in nine of ten, but about one magnetic run in fifty ended in another state."}, "notes": ["A learned potential took the relaxation's first steps, and DFT finished it. No distortion of lower symmetry was looked for, except any that an order of spins or orbitals brings, so the crystal may be unstable against one.", "The hull is built from a list of measured and predicted phases of these elements, in the same method. Most of those were relaxed by a learned potential and then loosely by DFT, which in a few left the potential's cell as it was.", "In our tests the cohesive energies of 22 transition metals missed by 0.4 eV per atom on average, and a compound carries its elements' errors in proportion.", "A label such as Si1 counts that element's sites, in the structure's order.", "Our list of phases has no other structure of this formula, so none was compared.", "The gap in r²SCAN is typically 20 to 30% too narrow, by our tests."], "values": {"formation_energy_eV_per_atom": -3.074, "energy_above_hull_meV_per_atom": 0, "cohesive_energy_eV_per_atom": 6.27, "band_gap_eV": 5.85, "gap_is_direct": false, "least_direct_gap_eV": 5.91, "density_g_per_cm3": 3.02, "volume_Å3_per_atom": 11.54, "magnetic_order": "none", "dimensions_of_bonding": 3, "is_polar": false, "nearest_neighbours_Å": {"H–O": 1.0, "Si–O": 1.61, "Sc–O": 2.04, "Ca–O": 2.31}, "neighbours": {"Ca": "8 O (6 at 2.31 to 2.58 and 2 at 3.04 to 3.06 Å) [1 more O at 3.50 Å]", "Sc": "6 O at 2.04 to 2.26 Å [ScO₆ octahedron, uneven bonds, angles 79 to 99°]", "H": "1 O at 1.00 Å, facing 1 O at 1.61 Å (O–H···O 173°)", "Si1, Si2 and Si3": "4 O at 1.61 to 1.66 Å [SiO₄ tetrahedron, angles 103 to 117°]", "O1 and O2": "1 Si at 1.61 Å, 1 Sc at 2.04 to 2.05 Å (Si–O–Sc 130 to 131°) and 1 Ca at 2.33 to 2.35 Å", "O3": "1 Si at 1.62 Å, 1 Sc at 2.18 Å and 2 Ca at 2.38 and 2.58 Å", "O4": "1 Si at 1.65 Å, 2 Sc at 2.20 and 2.26 Å and 1 Ca at 2.56 Å", "O5": "2 Si at 1.63 and 1.66 Å (129° apart) and 2 Ca at 3.04 and 3.06 Å", "O6 and O7": "2 Si at 1.61 to 1.62 Å (139 to 142° apart)", "O8": "1 H at 1.61 Å (bonded to another atom), 1 Si at 1.61 Å and 1 Sc at 2.04 Å (Si–O–Sc 145°)", "O9": "1 H at 1.00 Å, 1 Si at 1.63 Å and 1 Ca at 2.31 Å"}, "shortest_distances_of_other_pairs_Å": {"Si–Si": 2.97, "Ca–Si": 3.29, "Sc–Si": 3.31, "Sc–Sc": 3.44, "Ca–Sc": 3.53, "Ca–Ca": 3.81}, "lowest_mixture_of_other_formulas": [{"formula": "Ca3Sc2Si3O12", "space_group": "Ia-3d", "share_of_atoms": 0.444, "formation_energy_eV_per_atom": -3.463, "structure_is_from": "the Materials Project"}, {"formula": "SiO2", "space_group": "P3_221", "share_of_atoms": 0.333, "formation_energy_eV_per_atom": -3.021, "structure_is_from": "the Materials Project"}, {"formula": "Sc2Si2O7", "space_group": "C2/m", "share_of_atoms": 0.122, "formation_energy_eV_per_atom": -3.441, "structure_is_from": "the Materials Project"}, {"formula": "H2O", "space_group": "Cmc2_1", "share_of_atoms": 0.1, "formation_energy_eV_per_atom": -1.045, "structure_is_from": "the Materials Project"}], "energy_above_that_mixture_meV_per_atom": -2}, "structure": {"cell": {"a": 6.775, "b": 7.081, "c": 7.476, "alpha": 104.43, "beta": 93.29, "gamma": 92.39}, "sites": [["Ca", "2i", 0.1598, 0.0867, 0.3315], ["Sc", "2i", 0.146, 0.5953, 0.359], ["H", "2i", 0.4707, 0.8372, 0.3057], ["Si", "2i", 0.1318, 0.2601, 0.9566], ["Si", "2i", 0.3232, 0.9119, 0.7442], ["Si", "2i", 0.358, 0.4781, 0.7227], ["O", "2i", 0.0629, 0.7604, 0.1828], ["O", "2i", 0.1008, 0.3274, 0.1742], ["O", "2i", 0.1654, 0.8745, 0.5656], ["O", "2i", 0.1712, 0.4214, 0.5641], ["O", "2i", 0.2171, 0.0391, 0.9227], ["O", "2i", 0.2969, 0.4048, 0.9023], ["O", "2i", 0.3991, 0.7138, 0.7861], ["O", "2i", 0.4461, 0.628, 0.3513], ["O", "2i", 0.4733, 0.9734, 0.2886]], "relaxed_in": "r²SCAN", "before_relaxation": {"source": "a calculated one from the Materials Project", "space_group": "P-1", "cell": {"a": 6.867, "b": 7.141, "c": 7.586, "alpha": 104.42, "beta": 93.61, "gamma": 91.84}, "sites": [["Ca", "2i", 0.1566, 0.0854, 0.3315], ["Sc", "2i", 0.1488, 0.5936, 0.357], ["H", "2i", 0.4706, 0.839, 0.3051], ["Si", "2i", 0.1337, 0.2598, 0.9545], ["Si", "2i", 0.3244, 0.91, 0.7412], ["Si", "2i", 0.3566, 0.4763, 0.7216], ["O", "2i", 0.0612, 0.76, 0.1841], ["O", "2i", 0.1052, 0.3263, 0.1717], ["O", "2i", 0.1662, 0.8721, 0.5633], ["O", "2i", 0.1719, 0.4205, 0.5618], ["O", "2i", 0.219, 0.0382, 0.9185], ["O", "2i", 0.2954, 0.4052, 0.9006], ["O", "2i", 0.3983, 0.7115, 0.7844], ["O", "2i", 0.4461, 0.6307, 0.3474], ["O", "2i", 0.4726, 0.9768, 0.29]]}}, "notes_on_the_results": {"notes": ["Through its 8 O, Ca shares edges with 2 Ca, 3 Sc and 3 Si, and corners with 4 Si. Through its 6 O, Sc shares edges with 3 Ca and 1 Sc, and corners with 6 Si. Through its 4 O, Si1 shares edges with 2 Ca, and corners with 2 Sc and 2 Si (Si–O–Si 129 to 139°). Through its 4 O, Si2 shares an edge with 1 Ca, and corners with 3 Ca, 1 Sc and 2 Si (Si–O–Si 129 to 142°). Through its 4 O, Si3 shares corners with 1 Ca, 3 Sc and 2 Si (Si–O–Si 139 to 142°).", "The formation energy is relative to fcc Ca, hcp Sc (ferromagnetic in r²SCAN, unlike the real metal; the moments lower that metal by about 40 meV per Sc atom), H₂ molecules, diamond Si and O₂ molecules.", "The relaxed crystal is itself among the listed phases, one from the Materials Project, and the Materials Project or the COD lists a sample in its space group.", "No moments survive from a start with parallel spins.", "The band gap is indirect, from Γ to the zone-boundary point k = (0.5, 0, −0.5). The least direct gap lies at Γ. Here k is in the reciprocal axes of the conventional cell."]}, "run_times": {"relaxation_and_ground_state": ["The learned potential PET-MAD, first guess at the structure, which DFT may not use (30 atoms): 23 s on 4 vCPUs (AMD EPYC).", "r²SCAN single point, 2 runs (30 atoms): 13 s (36 k-points, spin-polarised) and 14 s (120 k-points) on 16 vCPUs (AMD EPYC).", "r²SCAN relaxation (30 atoms, 36 k-points, 5 steps): 13 s on 16 vCPUs (AMD EPYC).", "r²SCAN single point with band energies, 3 runs (30 atoms, 36 k-points): from 14 s (bands at 53 k-points) to 25 s (bands at 125 k-points) on 16 vCPUs (AMD EPYC), summing to 54 s.", "Together these used 27 vCPU-minutes."]}}